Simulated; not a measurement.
{"film": "amorphous InGaZnO₄ (cooled at 3 K/ps)", "defect": "a proton", "series": "Protons in whole cells of amorphous In–Ga–Zn oxides, from film to film", "method": "Plane-wave PAW DFT in our DFT code, at the one k-point (¼, ¼, ¼) and at the film's own fixed lattice. r²SCAN found the structures, with the middle of a smooth cutoff at 330 eV in the searches and then at 540 eV. HSE06, DD-PBE0 and HISS are single points at those structures, at 510 eV. DD-PBE0 has 1/ε∞ = 0.275 of exact exchange, by the film's calculated ε∞, and HISS is a double range-separated hybrid. An even number of electrons was relaxed without spin, and then tested for a lower magnetic state in r²SCAN, but not in the hybrids. \"HSE06, relaxed\" has each structure converged again in HSE06. The search alone was at the k-point (½, ½, ½). A site is named by the metals about its O in the perfect film. The proton was relaxed from three starts on every O, and from more on the lower ones, with no anneal of the film. The hydride was relaxed in holes throughout the cell, and again about the lowest. A minimum or a hop wasn't kept if its atoms that move over 0.5 Å are 20 or more, and form a chain across the cell, and so join their own images. A glass can relax for good when it's disturbed. So at low or limiting minima the defect was undone and the film relaxed, and any gain of over 0.05 eV was added back there, and at each minimum that is nearer to that film than to the first. That test can miss a gain, so a low site may still owe some of its depth to one. It can also find a gain that a form hadn't taken, which puts that form too high. H⁻ was also searched at a few single sites of the same cell, at (¼, ¼, ¼) and with its hops. The lowest of those forms count too where, after tests for a chain and for a gain, they lie clearly under the others in r²SCAN or in a hybrid's single point. At −1, H was also searched throughout the cell as a hydroxyl beside two electrons that metals trap, mostly by drawing two metals together as the O between them made way. That search was at (¼, ¼, ¼), and passed over any form whose undoing left the glass itself lower. Each such form has its own correction for images. It had no hops, so how fast it arises is unknown. Hops between those minima were then tried in rounds, the likeliest to carry the flow first, by nudged elastic bands or from guessed saddles, and each saddle was converged and relaxed down both sides. It gets the lesser of their gains, and lies no lower than either. A converged elastic band also joins its own ends, at its top, and a low one that failed to was run longer, with twice the images. A band can step over a narrow saddle or a gain, or pass through a minimum or a hop that spans the cell, and so may join its ends too low. The search paired only minima whose O lie within 3.5 Å in the perfect film, and tried at most two hops between two O. But the film can shift two O together, so a last stage also allowed pairs whose O lie further apart, and any hop that was guessed to be low. It tried those that were likely to lower the way across, in up to six rounds. The long-range barrier is the top of the lowest way that was found from a site to its own periodic image, over the cell's lowest site, without the zero-point energy. The diffusivity D is that of one defect in equilibrium on the whole periodic network, as the mean of three axes. The search aims at the lowest way in any direction, so D is often that of one channel, which repeats from cell to cell. Rates are from harmonic transition-state theory with quantum modes and no thermal expansion, times Skodje and Truhlar's tunnelling factor for a parabolic barrier. A prefactor is one saddle's rate divided by exp(−barrier/kT), so it includes the zero-point energy, which the barrier leaves out. Every method's rate has r²SCAN's prefactor, in which any other mode within 15 cm⁻¹ of zero counts as 15. The modes are the whole cell's, at the search's settings. A site's share of the time includes its vibrations' free energy, and a rate from the lowest site counts only for that site's share. Only the sites and saddles that matter most were converged at 540 eV, and have their own hybrids and modes. The rest keep the search's energies, moved as those moved on average, though a hybrid can reorder them by a few tenths of an eV. A linear fit of ours, of the hybrids' energies to interatomic distances, then picked any further minima of charge +1 that a hybrid might put under the lowest, and up to three of those were converged too. One was passed over if it lay in another relaxed film, or if its own or a neighbour's undoing showed a gain in r²SCAN, or by that fit one of over half its depth in a hybrid. No value is the fit's. It also picked saddles to converge, where their assumed heights made a hybrid's way across seem too low or too high. A step's free energy is never taken as lower than that of either end. Where unconverged minima more than halved D in that way, the weightiest were converged too. A missed hop would make D too low, and a missed deeper site too high. A real film also has rarer and deeper sites than one cell, and other defects that trap, so fewer defects should move more slowly there. A formation energy has the Fermi level at the same method's conduction edge, with the atoms at rest, counts O from ½O₂ and H from ½H₂, and has Kumagai and Oba's correction for a charge's images, as the mean over the cell's converged structures at that charge. The level is the Fermi level at which the lowest forms that were found at the two charges tie, wherever they lie in the cell. It's counted from that edge, so one in the gap is negative. D at the edge is for the Fermi level at the conduction edge, if the proton freely becomes the cell's lowest hydride or, where that was searched, its lowest hydroxyl beside two trapped electrons, which are assumed not to move. It counts H's own three modes in each. A hydride can in fact hop, which may raise it by several decades where the (+1/−1) level is in the gap, while a lower form at −1 would lower it. In, Ga and Zn count as bonded to O within 2.65, 2.35 and 2.5 Å, and to H within 2.45, 2.2 and 2.25. A bond to O is broken or made if it passes that by 0.15 Å on both sides.", "film's_making": "The film is modelled by 8 cubic, periodic and stoichiometric cells of 168 atoms, with no surface and no hydrogen of their own. A learned potential cooled each from a melt, at 3 K/ps from 1,900 to 700 K, at no pressure. r²SCAN relaxed the cells to zero pressure, though a cube keeps a shear stress of about 1 GPa, and aged them: it put a vacancy (neutral, and +2) or a proton at each O, or a hydride beside each metal atom, relaxed, undid that and relaxed again, and kept any form that was over 0.04 eV lower with no O–O or metal–metal bond. A wider search can still find lower ones. A sputtered or ALD film isn't made so, and its structure may differ.", "known_errors": "In six cells of different compositions, r²SCAN's search went on with more starts at every O and about 70% more hops, but within its limits on which minima it pairs. That moved the barrier by at most 0.04 eV (3%), and D at 300 °C by at most 0.4 of a decade. An anneal by a learned potential, of 32 ps at up to 900 K, then led to a deeper site in two, by 0.12 and 0.18 eV (9 and 15% of the barrier, and about a decade in D), or in all six, by up to 0.5, if changes that span the cell count. In 14 cells the lowest site and the two weightiest saddles were converged again in a cell eight times as large, in r²SCAN at the lower cutoff and with no new search. The heights of 27 saddles moved by 0.12 eV (root mean square; 9% of the mean barrier), and by up to 0.3, while 1 didn't converge. None of those cells was of lowered density. Some of a site's depth in a hybrid may be a gain of the film's that r²SCAN lacks. The remaining tests were of single hops in such films. At the full cutoff and with opposite finite differences, 12 hops' r²SCAN prefactors moved by 0.08 of a decade (root mean square; 20%), but the harmonic approximation itself wasn't tested. At the same structures, 31 r²SCAN barriers differed in VASP by 0.05 eV (root mean square; 6%). Against the RPA at the same structures, 36 barriers of defects with H were on average 12% lower in r²SCAN, and 7 to 8% in HSE06 and DD-PBE0, while HISS's scattered by 12%. For 24 of bare vacancies, the root mean square difference was 5% in HSE06 and DD-PBE0, 10% in r²SCAN and 14% in HISS.", "lab_check": "For H⁺ in crystalline In₂O₃, HSE06's diffusivity at 450 °C was 6 times the measured one, within our bar of 30 times, but its activation energy was 44% (0.21 eV) too high, which misses our bar of 25%. In amorphous InGaZnO₄, HSE06's diffusivity (a geometric mean of eight cells) was off from four measured ones by a factor of 12 (from the logarithms' root mean square), within the bar of 30, being about 12 times too low at 100 °C and 19 times too high at 400. Its activation energy was 54% (0.44 eV) over the slope through those four, which misses the bar of 25%, and the other methods' were 46 to 68% over. The search was widened after the first comparison, in which HSE06 had a factor of 14 and 61%. The four are from one study, by way of a later paper's figure, of films rich in H whose ratio we took to be 1:1:1, and don't lie on one line: deuterium's slope up to 200 °C is 0.89 eV, and H's from 300 °C is 1.29. In crystalline ZnO, where we set no bar as measured slopes disagree, HSE06's diffusivity at 300 °C was about 85 times two measured ones, which traps may lower. Models of films' anneals and transistors' drift that were built on like calculations have missed their tests against measurements.", "cell": {"name": "cell 4", "atoms": "In24 Ga24 Zn24 O96", "side_Å": 12.76, "film's_density_g/cm³": 5.88, "defects_per_cm³": "5e+20"}, "search": "432 relaxations and 362 tried hops (2 of them in the last stage) gave 311 minima and 305 saddles that were kept. Of those, 2 sites and 5 tops were converged at 540 eV and kept, which in r²SCAN at 300 °C have 98% of the defect's time and 82% of the resistance. The main ones are given.", "lowest_sites": [{"site": "O 106 (In3)", "hydrogen": [{"nearest_O_Å": 1.021, "next_O_Å": 1.49, "between_those_O_Å": 2.49, "nearest_O's_metals": "In at 2.19 Å (6 O), In at 2.21 Å (6 O), In at 2.25 Å (6 O)", "Bader_charge_e": 0.63}], "film's_change": {"furthest_move": "Zn by 0.82 Å", "move_over_0.5_Å": "1 Zn", "bonds_made": "1 In–O and 1 Zn–O"}, "over_the_lowest_eV": {"r²SCAN": 0.0, "HSE06": 0.0, "DD-PBE0": 0.0, "HISS": 0.0, "HSE06, relaxed": 0.0}, "share_of_the_defect's_time_in_r²SCAN": {"100 °C": "93%", "400 °C": "87%"}}, {"site": "O 83 (GaZn2)", "hydrogen": [{"nearest_O_Å": 0.983, "next_O_Å": 1.73, "between_those_O_Å": 2.69, "nearest_O's_metals": "Zn at 1.89 Å (4 O), Zn at 1.95 Å (5 O)", "Bader_charge_e": 0.6}], "film's_change": {"furthest_move": "Zn by 1.18 Å", "move_over_0.5_Å": "2 Zn and 1 Ga", "bonds_broken": "1 Ga–O and 2 Zn–O", "bonds_made": "1 Ga–O and 3 Zn–O"}, "over_the_lowest_eV": {"r²SCAN": 0.01, "HSE06": 0.02, "DD-PBE0": 0.02, "HISS": 0.05, "HSE06, relaxed": 0.02}, "share_of_the_defect's_time_in_r²SCAN": {"100 °C": "7%", "400 °C": "9%"}}], "lowest_way_across_in_r²SCAN": {"steps": 8, "sites": "O 128 (GaZn2), O 135 (Ga2Zn), O 143 (GaZn2), O 111 (Ga2Zn), O 106 (In3), O 133 (In2Zn), O 128 (GaZn2)"}, "limiting_steps": [{"step": "the proton moves to another O", "top": "a saddle", "sites": ["In2Zn", "GaZn2"], "H_moves_Å": 3.22, "film's_change": {"furthest_move": "Zn by 1.03 Å", "move_over_0.5_Å": "1 Zn and 1 O", "bonds_broken": "1 Zn–O", "bonds_made": "1 Zn–O"}, "hydrogen": [{"nearest_O_Å": 1.111, "next_O_Å": 1.34, "between_those_O_Å": 2.44, "nearest_O's_metals": "In at 2.08 Å (5 O), Zn at 2.08 Å (4 O), In at 2.20 Å (6 O)", "Bader_charge_e": 0.6}], "atoms_within_3.5_Å_of_the_moving_H_xyz": "H 0.00 0.00 0.00; O 0.08 0.39 -1.04; O 0.15 -0.53 1.22; Zn 1.76 -0.76 -0.62; Ga -0.83 0.82 1.96; In -1.87 -0.06 -1.57; O -0.25 2.39 1.15; In 0.87 2.43 -0.75; O 2.60 0.92 -0.38; O -2.53 0.64 1.24; Zn 0.19 -2.28 1.96; O -1.67 -2.21 -1.31; O 1.74 -2.58 -0.70; O -2.56 1.96 -1.10", "imaginary_wavenumber_cm⁻¹": 182, "over_the_lowest_site_eV": {"r²SCAN": 1.23, "HSE06": 1.25, "DD-PBE0": 1.27, "HISS": 1.33, "HSE06, relaxed": 1.25}, "prefactor_from_r²SCAN's_lowest_site_THz": {"100 °C": 28.0, "200 °C": 18.0, "300 °C": 14.0, "400 °C": 12.0}, "share_of_the_network's_resistance_in_r²SCAN": {"100 °C": "96%", "400 °C": "51%"}, "sets_the_barrier_in": ["r²SCAN", "HSE06", "DD-PBE0", "HSE06, relaxed"]}, {"step": "the proton turns on its O", "top": "a saddle", "sites": ["Ga2Zn"], "H_moves_Å": 2.3, "film's_change": {"furthest_move": "Zn by 1.07 Å", "move_over_0.5_Å": "2 Zn", "bonds_broken": "2 Zn–O", "bonds_made": "2 Zn–O"}, "hydrogen": [{"nearest_O_Å": 0.968, "next_O_Å": 2.47, "between_those_O_Å": 2.84, "nearest_O's_metals": "Ga at 1.96 Å (5 O), Ga at 1.96 Å (5 O)", "Bader_charge_e": 0.6}], "atoms_within_3.5_Å_of_the_moving_H_xyz": "H 0.00 0.00 0.00; O -0.46 0.02 -0.85; Ga -0.04 1.78 -1.60; O 0.60 2.37 0.32; Ga -0.52 -1.70 -1.80; O 2.57 0.24 -0.24; O 0.27 0.06 2.73; Zn -0.05 -1.74 2.22; Zn 0.96 1.73 2.17; O 1.79 -1.97 1.34; O -2.66 1.07 0.91; Zn -2.91 -0.71 0.30; O 1.15 -1.35 -2.64; O -1.87 -1.98 1.67; O -2.33 -2.07 -0.97; O -0.04 -3.34 -0.80", "imaginary_wavenumber_cm⁻¹": 172, "over_the_lowest_site_eV": {"r²SCAN": 1.41, "HSE06": 1.43, "DD-PBE0": 1.45, "HISS": 1.51, "HSE06, relaxed": 1.43}, "prefactor_from_r²SCAN's_lowest_site_THz": {"100 °C": 80.0, "200 °C": 86.0, "300 °C": 93.0, "400 °C": 100.0}, "share_of_the_network's_resistance_in_r²SCAN": {"100 °C": "2%", "400 °C": "14%"}}, {"step": "the proton moves to another O", "top": "a saddle", "sites": ["GaZn3", "Ga2Zn"], "H_moves_Å": 1.76, "film's_change": {"furthest_move": "Zn by 1.06 Å", "move_over_0.5_Å": "1 Zn", "bonds_broken": "1 Zn–O", "bonds_made": "1 Zn–O"}, "hydrogen": [{"nearest_O_Å": 1.217, "next_O_Å": 1.26, "between_those_O_Å": 2.47, "nearest_O's_metals": "Ga at 2.01 Å (5 O), Ga at 2.01 Å (5 O), Zn at 2.10 Å (4 O)", "Bader_charge_e": 0.61}], "atoms_within_3.5_Å_of_the_moving_H_xyz": "H 0.00 0.00 0.00; O 0.89 -0.48 -0.68; O -1.00 0.42 0.64; Zn -1.73 -1.42 0.29; Zn 1.39 -1.40 1.14; Ga 1.47 1.21 -1.59; Zn -1.64 1.66 -0.96; O 0.07 2.52 -1.23; O -0.28 -2.40 1.47; O 2.09 1.94 0.24; Ga 0.86 -2.13 -1.83; O -0.95 -2.58 -1.07; Ga -1.48 0.89 2.43; O -2.01 0.21 -2.30; O 1.93 -0.35 2.59", "imaginary_wavenumber_cm⁻¹": 994, "over_the_lowest_site_eV": {"r²SCAN": 1.3, "HSE06": 1.33, "DD-PBE0": 1.37, "HISS": 1.52, "HSE06, relaxed": 1.33}, "prefactor_from_r²SCAN's_lowest_site_THz": {"100 °C": 970.0, "200 °C": 450.0, "300 °C": 290.0, "400 °C": 210.0}, "share_of_the_network's_resistance_in_r²SCAN": {"100 °C": "0%", "400 °C": "3%"}}, {"step": "the proton moves to another O", "top": "a saddle", "sites": ["In3", "In2Zn"], "H_moves_Å": 2.49, "film's_change": {"furthest_move": "Zn by 0.80 Å", "move_over_0.5_Å": "1 Zn and 1 O", "bonds_broken": "1 Zn–O"}, "hydrogen": [{"nearest_O_Å": 1.229, "next_O_Å": 1.29, "between_those_O_Å": 2.46, "nearest_O's_metals": "Zn at 2.07 Å (4 O), In at 2.13 Å (7 O), In at 2.22 Å (6 O)", "Bader_charge_e": 0.6}], "atoms_within_3.5_Å_of_the_moving_H_xyz": "H 0.00 0.00 0.00; O 0.74 0.19 0.96; O -1.12 -0.27 -0.58; In -1.09 -0.47 1.81; O 0.99 0.72 -2.48; In -1.04 0.89 -2.43; O -1.80 1.68 1.69; Zn 1.08 -1.17 -2.53; Zn 1.97 -1.01 2.11; O 0.02 -2.62 -1.67; O -0.92 -2.61 1.45; O -1.04 2.71 -1.18; In 1.57 2.08 1.78; Ga -0.53 -3.40 -0.14; In -3.15 -1.10 -0.98; O -3.12 -0.99 1.24; O 2.40 2.51 -0.35", "imaginary_wavenumber_cm⁻¹": 1332, "over_the_lowest_site_eV": {"r²SCAN": 1.11, "HSE06": 1.2, "DD-PBE0": 1.23, "HISS": 1.36, "HSE06, relaxed": 1.2}, "prefactor_from_r²SCAN's_lowest_site_THz": {"100 °C": 6300.0, "200 °C": 1400.0, "300 °C": 660.0, "400 °C": 420.0}, "share_of_the_network's_resistance_in_r²SCAN": {"100 °C": "0%", "400 °C": "0%"}, "sets_the_barrier_in": ["HISS"]}], "long-range_barrier_eV": {"r²SCAN": 1.23, "HSE06": 1.25, "DD-PBE0": 1.26, "HISS": 1.36, "HSE06, relaxed": 1.25}, "its_range_across_methods": {"eV": 0.13, "percent_of_their_mean": 10}, "that_barrier_plus_the_lowest_site's_formation_energy_eV": {"r²SCAN": 0.13, "HSE06": 0.33, "DD-PBE0": 0.74, "HISS": 0.79, "HSE06, relaxed": 0.36}, "level_(+1/−1)_between_the_lowest_forms,_with_H⁻_alone_at_−1,_from_the_conduction_edge_eV": {"r²SCAN": 1.08, "HSE06": 0.9, "DD-PBE0": 0.5, "HISS": 0.5, "HSE06, relaxed": 0.87}, "that_level_with_the_lower_of_H⁻_and_a_hydroxyl_beside_two_trapped_electrons_eV": {"r²SCAN": 0.95, "HSE06": 0.74, "DD-PBE0": 0.36, "HISS": 0.44, "HSE06, relaxed": 0.71}, "methods_agree_on_that_one's_sign": true, "note_on_it": "In r²SCAN it rests on a shallow trap, whose electrons the band may take in a larger cell.", "diffusivity": {"100 °C": {"log10_of_D_in_cm²/s": {"r²SCAN": -17.5, "HSE06": -17.7, "DD-PBE0": -17.9, "HISS": -18.7, "HSE06, relaxed": -17.7}, "range_in_decades": 1.3, "log10_of_D_at_the_edge": "the same", "proton's_over_deuteron's_in_r²SCAN": 1.9}, "200 °C": {"log10_of_D_in_cm²/s": {"r²SCAN": -14.1, "HSE06": -14.3, "DD-PBE0": -14.5, "HISS": -15.1, "HSE06, relaxed": -14.3}, "range_in_decades": 1.0, "log10_of_D_at_the_edge": "the same", "proton's_over_deuteron's_in_r²SCAN": 1.6}, "300 °C": {"log10_of_D_in_cm²/s": {"r²SCAN": -11.8, "HSE06": -12.0, "DD-PBE0": -12.1, "HISS": -12.7, "HSE06, relaxed": -12.0}, "range_in_decades": 0.9, "log10_of_D_at_the_edge": "the same", "proton's_over_deuteron's_in_r²SCAN": 1.4}, "400 °C": {"log10_of_D_in_cm²/s": {"r²SCAN": -10.2, "HSE06": -10.4, "DD-PBE0": -10.5, "HISS": -11.0, "HSE06, relaxed": -10.4}, "range_in_decades": 0.8, "log10_of_D_at_the_edge": "the same", "proton's_over_deuteron's_in_r²SCAN": 1.3}}, "Arrhenius_fit_of_D": {"activation_energy_eV": {"r²SCAN": 1.21, "HSE06": 1.22, "DD-PBE0": 1.23, "HISS": 1.28, "HSE06, relaxed": 1.22}, "log10_of_D0_in_cm²/s": {"r²SCAN": -1.2, "HSE06": -1.3, "DD-PBE0": -1.3, "HISS": -1.5, "HSE06, relaxed": -1.3}}, "notes": ["The defect was undone at 17 minima of charge +1, and the film gained under 0.05 eV at each."], "run_times": ["rough r²SCAN relaxations of a search, in our DFT code, 8 runs (168 atoms): 33 to 53 s each on 8 vCPUs (AMD EPYC).", "rough r²SCAN searches for saddles, from guesses or nudged elastic bands, with their descents, in our DFT code, 120 runs (169 atoms): 32 to 133 s each on one H200.", "rough r²SCAN relaxations of a search, in our DFT code, 15 runs (168 atoms): 7 to 15 s each on one H200.", "rough r²SCAN searches for saddles, from guesses or nudged elastic bands, with their descents, in our DFT code, 2 runs (169 atoms): 269 to 679 s each on 8 vCPUs (AMD EPYC, Intel Xeon).", "r²SCAN relaxation and single point, in our DFT code, 2 runs (169 atoms): 14 to 15 s each on one H200.", "single points in HSE06, DD-PBE0, HISS, with the search for lower states, in our DFT code, 7 runs (169 atoms): 44 to 65 s each on one H200.", "HSE06 relaxation and single point, in our DFT code, 2 runs (169 atoms): 23 to 28 s each on one H200.", "the whole cell's rough r²SCAN force constants, by finite differences, in our DFT code, 7 runs (169 atoms): 129 to 175 s each on one H200.", "r²SCAN saddle search and single point, in our DFT code, 5 runs (169 atoms): 13 to 26 s each on one H200.", "HSE06 saddle search and single point, in our DFT code, 5 runs (169 atoms): 24 to 51 s each on one H200.", "the molecule H₂ in each method, in our DFT code (2 atoms): 149 s on 8 vCPUs (AMD EPYC)."]}